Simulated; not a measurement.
{"formula": "CsCaF3", "space_group": "Pm-3m", "property": "point defect", "of": {"defect": "Ca vacancy"}, "method": {"name": "r²SCAN supercell at one k-point, searched from several starting structures in PBEsol, corrected for its size, and set against HSE06's band edges", "program": "VASP 6.6.1, with our DFT code for the band edges and the permittivity, and pydefect 0.10.1 for the correction"}, "notes": ["Only the nearest neighbours are listed, so longer bonds may be left out.", "The remaining notes are on the crystal's structure and ground state.", "The gap of a halide in r²SCAN is typically 25 to 35% too narrow, by our tests."], "caution": "Some of these results are doubtful; see the notes after them.", "values": {"stable_charges": null, "transition_levels": null, "formation_energy_with_fermi_level_at_valence_band_top_eV": null, "formation_energy_with_fermi_level_in_mid_gap_eV": null}, "structure": {"cell": {"a": 4.517}, "sites": [["Cs", "1a", 0, 0, 0], ["Ca", "1b", 0.5, 0.5, 0.5], ["F", "3c", 0, 0.5, 0.5]], "relaxed_in": "r²SCAN", "starting_structure": "a calculated one from the Materials Project"}, "ground_state": {"method": "r²SCAN", "program": "our DFT code", "energy_above_hull_meV_per_atom": 0, "magnetic_order": "none"}, "notes_on_the_results": {"notes": ["Charges from +2 to −2 were calculated, in a supercell of 50 atoms whose images lie 10.1 Å apart. There, at one mean-value k-point, away from Γ, VASP relaxed 26 defect structures with PBEsol, and then, with r²SCAN, the best at each charge that the defect held. A relaxation stops, often at its first step in the second functional, once it is predicted to gain under 4 meV more in the first or 8 meV in the second, and that gain is counted. One that runs out of steps may have up to 50 meV left. The size correction (after Kumagai and Oba) uses a static permittivity of 8.1.", "The band edges are HSE06's, by our DFT code, 9.2 eV apart. Aligned by the mean electrostatic potential, HSE06's valence-band top lies 1.04 eV below r²SCAN's, and its conduction-band bottom 0.16 eV above r²SCAN's, whose gap is 8.04 eV with the supercell's settings. Unless it is said below, a deep level stays put while those edges move, so its depth changes by that edge's shift.", "The defect's levels aren't settled, since at a charge of +1 a run didn't finish or didn't settle.", "The study goes on without counting those runs of the defect, so none of the numbers below is settled. That leaves no calculated state at a charge of +1, though one there may be stable. It may lie far lower, so any formation energy below may be far too high, and any charge beyond those that were calculated is a guess. As the Fermi level rises through the gap, the defect's charge goes from 0 to −1, then −2. (0/−1) isn't settled: it comes out 0.76 eV above the valence-band top and 8.48 eV below the conduction-band bottom, but would move towards the trapped hole's level by as much as that one is too deep. The crossing (0/−2) doesn't depend on that, and lies 1.99 eV above the valence-band top. (−1/−2) lies 3.22 eV above the valence-band top and 6.02 eV below the conduction-band bottom: its hole traps itself on a single F (one with 1 Ca and 4 Cs neighbours). That comes from the closed shell's own orbital, counted from the band edge, which avoids the self-interaction that spreads such a carrier. This level moves with that edge, so HSE06's shift is no part of its depth.", "At a charge of −2, its 6 nearest F (at first 2.26 Å away) move about 0.2 Å outwards. At a charge of 0, one F atom nearby moves 3.0 Å, into the empty site, and then has 1 F at 1.68 Å. At a charge of −1 the defect has the trapped hole. 92% of its orbital is on one F. The F's bond to Ca, of 2.16 Å, lengthens by 0.31 Å, and its 4 bonds to Cs, of 2.96 to 2.99 Å, lengthen by between 0.05 and 0.46 Å. The F moves 0.40 Å relative to those neighbours.", "Formation energy, not settled: −1.48 eV with the Fermi level in mid-gap (3.78 eV at the valence-band top and −10.72 eV at the conduction-band bottom), under the conditions of growth that favour the defect most, with a chemical potential, counted from the element at 0 K, of −10.77 eV for Ca, in equilibrium with F₂ gas at 1000 K and 1 bar and solid Cs₃Ca₂F₇ from OQMD. Under the conditions that favour it least, it costs 9.97 eV more. Where the energy is below zero, the defect would form until it had moved the Fermi level.", "At a charge of −1 the defect can capture an electron from the conduction-band bottom, which frees 6.02 eV. Its luminescence isn't settled, since its levels aren't, so these numbers are only for information. The atoms then move, by 7.5 amu^½ Å in mass-weighted distance, and give 1.93 eV to phonons, so the emission peaks at 4.09 eV. Of that relaxation, 0.57 eV is the correction for the cell's size, mostly for the ions' polarisation beyond it. The motion and its forces are only those within the cell. By the forces that set off that motion, the phonons' mean energy is 29 meV, and so the Huang–Rhys factor is 65. That makes the band 0.56 eV wide at half its height in the cold, and 0.78 eV at 300 K. The two states' parabolas cross 2.2 eV up, which is the classical barrier to capture without light. Any error in HSE06's gap passes into these energies.", "At a charge of +2 and 0 at least one starting structure didn't settle, or rearranged the whole cell, and is left out. At a charge of 0 or above, the vacancy's holes can bond the anions around it in many ways. So further starting structures brought those anions together, or moved one towards the empty site. The most promising new structures, if any, were also relaxed in r²SCAN, and count where it finds them clearly lower. A still lower one isn't ruled out."], "on_the_method": {"known_error": "This sort of defect wasn't checked systematically, but donors' levels deeper than 0.1 eV were 0.4 eV from measured ones on average, and anion vacancies' 0.6 eV; formation energies were 0.5 eV off for Schottky and Frenkel pairs, nearly all in halides, and a like calculation of neutral oxygen vacancies was 0.8 eV off."}}, "run_times": {"this_property": ["Our DFT code, r²SCAN single point (5 atoms, 5×5×5 k-mesh): 4 s on 4 vCPUs (Intel Xeon).", "Our DFT code, HSE06 single point with band energies (5 atoms, 54 k-points, bands at 1 k-point): 6 s on 16 vCPUs (AMD EPYC).", "Our DFT code, r²SCAN single point with band energies (5 atoms, 256 k-points, bands at 4 k-points): 5 s on 4 vCPUs (Intel Xeon).", "Our DFT code, r²SCAN DFPT Γ-point phonons, permittivity and Born charges with their ground state (5 atoms, 5×5×5 k-mesh, further k-points of its own for the field's response): 15 s on 4 vCPUs (AMD EPYC).", "pydefect, finite-size charge corrections, 31 runs: 1 to 3 s each on 4 vCPUs, summing to 69 s.", "Its runs, timed or not, include those on the perfect crystal, and any on an element, but not those behind its hull of competing phases."]}}